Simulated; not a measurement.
{"material": "CuZn(110) on Nb-ended NbB₂(0001) (aluminium diboride structure)", "family": "metal films on borides", "design": {"metal": "CuZn(110)", "substrate": "NbB2(0001):Nb"}, "interface": "CuZn(110) on Nb-ended NbB₂(0001) (aluminium diboride structure)", "metal_structure": "caesium chloride", "model": "A clean film on a clean face, at 0 K. It is strained to a common cell with at least six of its atoms to a layer, and never to a smaller one or a multiple of that, even where the two lattices match, so it usually meets the face at many different sites. The work of adhesion is the work to part them, or twice the metal's surface energy if that is less. The contact angle follows from it by the Young–Dupré equation.", "method": "r²SCAN+rVV10 with PAW at 450 eV, in the DFT code. The learned potential PET-MAD searched for the face's reconstruction and the film's placing, and DFT relaxed the lowest that it found, with the ceramic's lower half held and the film's outer layers rigid. There is no dipole correction. Each material's crystal and surface energy, and an insulator's band edges, were calculated once beforehand, and aren't among this design's timed runs.", "check_against_measurements": {"summary": "The work of adhesion was compared with published wetting, mostly read at second hand (Samsonov 1973, Passerone 2006 and 2007, and others). Nearly all is of liquid drops, whose works were divided by 0.78, the median ratio of the liquids' measured tensions to the calculated surface energies. On 18 pairs, changes were 1.21 J/m² off, against 1.36 for predicting none. All 18 were calculated to wet fully, though 13 were measured at over 90°, perhaps on oxidised faces. Each value is then twice the metal's surface energy, whatever the substrate. With one disputed pair, Cu on TiB₂, the method is no better than predicting no change. The height is unchecked. Those pairs are all on TiB₂, ZrB₂ and HfB₂, so the other borides are unchecked, as are films of Sb, Bi and compounds.", "properties": {"work of adhesion": {"bar": "missed, with an error in a change of 1.21 J/m² where at most 0.45 was allowed, and 55% of signs right where 80% were needed", "least_change_taken_as_resolved": "1.3 J/m²"}}}, "warnings": ["The film is perfectly ordered, and none of its elements is let gather at a face. Its contact angle is only formal."], "work_of_adhesion_J_per_m2": 3.23, "work_to_part_J_per_m2": 4.04, "work_to_part_before_sides_relax_J_per_m2": 4.36, "work_to_part_by_PET_MAD_J_per_m2": 3.43, "given_back_as_sides_relax_J_per_m2": {"film": 0.24, "ceramic": 0.08}, "contact_angle_degrees": 0, "metal_surface_energy_J_per_m2": 1.61, "ceramic_surface_energy_mean_of_both_faces_J_per_m2": 3.32, "first_layer_above_highest_ceramic_atom_angstrom": 2.18, "first_layer_to_nearest_ceramic_atom": {"Cu–B": {"least_angstrom": 3.79, "mean_angstrom": 3.92, "film_atoms": 8, "film_atoms_near_the_least": 7, "near_means_within_angstrom": 0.35}, "Cu–Nb": {"least_angstrom": 2.58, "mean_angstrom": 2.67, "film_atoms": 8, "film_atoms_near_the_least": 8, "near_means_within_angstrom": 0.35}, "Zn–B": {"least_angstrom": 3.82, "mean_angstrom": 3.92, "film_atoms": 8, "film_atoms_near_the_least": 7, "near_means_within_angstrom": 0.35}, "Zn–Nb": {"least_angstrom": 2.62, "mean_angstrom": 2.7, "film_atoms": 8, "film_atoms_near_the_least": 8, "near_means_within_angstrom": 0.35}}, "in_the_top_angstrom_of_a_cell_of_the_bare_face": "1 Nb", "area_angstrom2": 91.5, "film_principal_strains": [0.0106, -0.0522], "angle_as_laid_between_film_shortest_in_plane_bond_and_face_shortest_repeat_degrees": 7.6, "k_mesh": [3, 3, 1], "crystals": ["CuZn is indexed in Pm-3m, with a = 2.906 Å, as DFT relaxed it. It started from the Crystallography Open Database's entry 9008814, which PET-MAD relaxed first."], "structure_relaxed_by_PET_MAD": {"cell_angstrom": [[-1.55, 8.053, 0.0], [-10.849, -2.684, 0.0], [0.0, 0.0, 27.846]], "elements": ["B", "B", "B", "B", "B", "B", "B", "B", "B", "B", "B", "B", "B", "B", "B", "B", "B", "B", "B", "B", "B", "B", "Nb", "Nb", "Nb", "Nb", "Nb", "Nb", "Nb", "Nb", "Nb", "Nb", "Nb", "B", "B", "B", "B", "B", "B", "B", "B", "B", "B", "B", "B", "B", "B", "B", "B", "B", "B", "B", "B", "B", "B", "Nb", "Nb", "Nb", "Nb", "Nb", "Nb", "Nb", "Nb", "Nb", "Nb", "Nb", "B", "B", "B", "B", "B", "B", "B", "B", "B", "B", "B", "B", "B", "B", "B", "B", "B", "B", "B", "B", "B", "B", "Nb", "Nb", "Nb", "Nb", "Nb", "Nb", "Nb", "Nb", "Nb", "Nb", "Nb", "Zn", "Zn", "Zn", "Zn", "Zn", "Zn", "Zn", "Zn", "Cu", "Cu", "Cu", "Cu", "Cu", "Cu", "Cu", "Cu", "Zn", "Zn", "Zn", "Zn", "Zn", "Zn", "Zn", "Zn", "Cu", "Cu", "Cu", "Cu", "Cu", "Cu", "Cu", "Cu", "Zn", "Zn", "Zn", "Zn", "Zn", "Zn", "Zn", "Zn", "Cu", "Cu", "Cu", "Cu", "Cu", "Cu", "Cu", "Cu", "Zn", "Zn", "Zn", "Zn", "Zn", "Zn", "Zn", "Zn", "Cu", "Cu", "Cu", "Cu", "Cu", "Cu", "Cu", "Cu"], "positions_angstrom": [[-9.299, 1.789, 5.5], [-10.849, 4.474, 5.5], [-6.2, 1.789, 5.5], [-7.75, 4.474, 5.5], [-7.75, -0.895, 5.5], [-3.1, 1.789, 5.5], [-4.65, 4.474, 5.5], [-4.65, -0.895, 5.5], [-10.849, -0.895, 5.5], [-1.55, 4.474, 5.5], [-3.1, 7.158, 5.5], [-7.749, 0.894, 5.5], [-9.299, 3.579, 5.5], [-4.65, 0.894, 5.5], [-6.199, 3.579, 5.5], [-7.749, 6.263, 5.5], [-1.55, 0.894, 5.5], [-3.1, 3.579, 5.5], [-4.65, 6.263, 5.5], [-9.299, -1.79, 5.5], [-10.849, 0.894, 5.5], [-1.55, 6.263, 5.5], [-9.299, -0.0, 7.157], [-10.849, 2.684, 7.157], [-6.199, -0.0, 7.157], [-7.749, 2.684, 7.157], [-9.299, 5.368, 7.157], [-3.1, -0.0, 7.157], [-4.65, 2.684, 7.157], [-6.199, 5.368, 7.157], [-1.55, 8.053, 7.157], [-1.55, 2.684, 7.157], [-3.1, 5.368, 7.157], [-9.299, 1.79, 8.788], [-10.849, 4.474, 8.788], [-6.199, 1.79, 8.788], [-7.749, 4.474, 8.788], [-7.749, -0.895, 8.788], [-3.1, 1.79, 8.788], [-4.65, 4.474, 8.788], [-4.65, -0.895, 8.788], [-10.849, -0.895, 8.788], [-1.55, 4.474, 8.788], [-3.1, 7.158, 8.788], [-7.749, 0.895, 8.788], [-9.299, 3.579, 8.788], [-4.65, 0.895, 8.788], [-6.199, 3.579, 8.788], [-7.749, 6.264, 8.788], [-1.55, 0.895, 8.788], [-3.1, 3.579, 8.788], [-4.65, 6.264, 8.788], [-9.299, -1.79, 8.788], [-10.849, 0.895, 8.788], [-1.55, 6.264, 8.788], [-9.298, 0.0, 10.455], [-10.849, 2.685, 10.456], [-6.19, 0.002, 10.465], [-7.748, 2.695, 10.463], [-9.292, 5.371, 10.465], [-3.098, -0.002, 10.478], [-4.649, 2.689, 10.468], [-6.198, 5.374, 10.478], [0.0, -0.001, 10.463], [-1.549, 2.679, 10.462], [-3.108, 5.37, 10.467], [-9.308, 1.792, 12.119], [-10.846, 4.47, 12.121], [-6.201, 1.806, 12.134], [-7.75, 4.483, 12.165], [-7.746, -0.893, 12.132], [-3.089, 1.789, 12.149], [-4.663, 4.476, 12.163], [-4.64, -0.896, 12.192], [-10.84, -0.902, 12.146], [-1.552, 4.463, 12.113], [-3.101, 7.155, 12.152], [-7.753, 0.903, 12.103], [-9.305, 3.586, 12.143], [-4.638, 0.898, 12.143], [-6.207, 3.589, 12.168], [-7.743, 6.269, 12.161], [-1.538, 0.89, 12.155], [-3.098, 3.571, 12.148], [-4.661, 6.266, 12.19], [-9.291, -1.787, 12.125], [-10.847, 0.887, 12.126], [-1.551, 6.26, 12.125], [-9.274, 0.021, 13.657], [-10.881, 2.664, 13.659], [-6.216, 0.047, 13.634], [-7.796, 2.663, 13.679], [-9.32, 5.378, 13.683], [-3.06, 0.045, 13.734], [-4.646, 2.673, 13.69], [-6.232, 5.348, 13.783], [-1.504, 8.027, 13.673], [-1.512, 2.686, 13.692], [-3.083, 5.35, 13.651], [-6.551, 3.184, 15.959], [-7.863, 6.918, 15.988], [-9.532, 2.437, 15.976], [-10.475, 6.489, 15.947], [-12.432, 1.834, 15.913], [-13.275, 6.183, 16.018], [-14.985, 1.522, 15.931], [-15.882, 5.054, 16.321], [-6.006, 5.544, 16.418], [-5.247, 1.177, 15.897], [-8.526, 4.593, 16.066], [-7.771, 0.805, 15.908], [-11.327, 4.181, 15.952], [-10.602, 0.275, 15.954], [-13.873, 3.862, 15.954], [-13.757, -0.562, 15.913], [-7.376, 5.062, 18.285], [-6.515, 1.104, 18.123], [-10.022, 4.436, 18.138], [-9.22, 0.436, 18.085], [-12.689, 3.782, 18.158], [-11.959, -0.204, 18.073], [-15.327, 3.2, 18.226], [-14.714, -0.962, 18.167], [-5.48, 3.524, 18.172], [-6.432, 7.391, 18.246], [-8.24, 2.764, 18.096], [-9.086, 6.783, 18.184], [-10.98, 2.098, 18.09], [-11.755, 6.141, 18.152], [-13.707, 1.416, 18.164], [-14.382, 5.522, 18.221], [-6.911, 3.106, 20.291], [-7.686, 7.132, 20.291], [-9.623, 2.434, 20.291], [-10.398, 6.461, 20.291], [-12.336, 1.763, 20.291], [-13.11, 5.79, 20.291], [-15.048, 1.092, 20.291], [-15.823, 5.119, 20.291], [-5.942, 5.454, 20.291], [-5.167, 1.428, 20.291], [-8.655, 4.783, 20.291], [-7.88, 0.757, 20.291], [-11.367, 4.112, 20.291], [-10.592, 0.086, 20.291], [-14.079, 3.441, 20.291], [-13.304, -0.586, 20.291], [-7.299, 5.119, 22.346], [-6.524, 1.092, 22.346], [-10.011, 4.448, 22.346], [-9.236, 0.421, 22.346], [-12.723, 3.777, 22.346], [-11.948, -0.25, 22.346], [-15.435, 3.106, 22.346], [-14.66, -0.921, 22.346], [-5.555, 3.441, 22.346], [-6.33, 7.468, 22.346], [-8.267, 2.77, 22.346], [-9.042, 6.797, 22.346], [-10.979, 2.099, 22.346], [-11.754, 6.126, 22.346], [-13.692, 1.428, 22.346], [-14.467, 5.454, 22.346]]}, "structure_relaxed_by_DFT": {"cell_angstrom": [[-1.55, 8.053, 0.0], [-10.849, -2.684, 0.0], [0.0, 0.0, 27.846]], "elements": ["B", "B", "B", "B", "B", "B", "B", "B", "B", "B", "B", "B", "B", "B", "B", "B", "B", "B", "B", "B", "B", "B", "Nb", "Nb", "Nb", "Nb", "Nb", "Nb", "Nb", "Nb", "Nb", "Nb", "Nb", "B", "B", "B", "B", "B", "B", "B", "B", "B", "B", "B", "B", "B", "B", "B", "B", "B", "B", "B", "B", "B", "B", "Nb", "Nb", "Nb", "Nb", "Nb", "Nb", "Nb", "Nb", "Nb", "Nb", "Nb", "B", "B", "B", "B", "B", "B", "B", "B", "B", "B", "B", "B", "B", "B", "B", "B", "B", "B", "B", "B", "B", "B", "Nb", "Nb", "Nb", "Nb", "Nb", "Nb", "Nb", "Nb", "Nb", "Nb", "Nb", "Zn", "Zn", "Zn", "Zn", "Zn", "Zn", "Zn", "Zn", "Cu", "Cu", "Cu", "Cu", "Cu", "Cu", "Cu", "Cu", "Zn", "Zn", "Zn", "Zn", "Zn", "Zn", "Zn", "Zn", "Cu", "Cu", "Cu", "Cu", "Cu", "Cu", "Cu", "Cu", "Zn", "Zn", "Zn", "Zn", "Zn", "Zn", "Zn", "Zn", "Cu", "Cu", "Cu", "Cu", "Cu", "Cu", "Cu", "Cu", "Zn", "Zn", "Zn", "Zn", "Zn", "Zn", "Zn", "Zn", "Cu", "Cu", "Cu", "Cu", "Cu", "Cu", "Cu", "Cu"], "positions_angstrom": [[-9.299, 1.789, 5.5], [-10.849, 4.474, 5.5], [-6.2, 1.789, 5.5], [-7.75, 4.474, 5.5], [-7.75, -0.895, 5.5], [-3.1, 1.789, 5.5], [-4.65, 4.474, 5.5], [-4.65, -0.895, 5.5], [-10.849, -0.895, 5.5], [-1.55, 4.474, 5.5], [-3.1, 7.158, 5.5], [-7.749, 0.894, 5.5], [-9.299, 3.579, 5.5], [-4.65, 0.894, 5.5], [-6.199, 3.579, 5.5], [-7.749, 6.263, 5.5], [-1.55, 0.894, 5.5], [-3.1, 3.579, 5.5], [-4.65, 6.263, 5.5], [-9.299, -1.79, 5.5], [-10.849, 0.894, 5.5], [-1.55, 6.263, 5.5], [-9.299, -0.0, 7.157], [-10.849, 2.684, 7.157], [-6.199, -0.0, 7.157], [-7.749, 2.684, 7.157], [-9.299, 5.368, 7.157], [-3.1, -0.0, 7.157], [-4.65, 2.684, 7.157], [-6.199, 5.368, 7.157], [-1.55, 8.053, 7.157], [-1.55, 2.684, 7.157], [-3.1, 5.368, 7.157], [-9.299, 1.79, 8.788], [-10.849, 4.474, 8.788], [-6.199, 1.79, 8.788], [-7.749, 4.474, 8.788], [-7.749, -0.895, 8.788], [-3.1, 1.79, 8.788], [-4.65, 4.474, 8.788], [-4.65, -0.895, 8.788], [-10.849, -0.895, 8.788], [-1.55, 4.474, 8.788], [-3.1, 7.158, 8.788], [-7.749, 0.895, 8.788], [-9.299, 3.579, 8.788], [-4.65, 0.895, 8.788], [-6.199, 3.579, 8.788], [-7.749, 6.264, 8.788], [-1.55, 0.895, 8.788], [-3.1, 3.579, 8.788], [-4.65, 6.264, 8.788], [-9.299, -1.79, 8.788], [-10.849, 0.895, 8.788], [-1.55, 6.264, 8.788], [-9.295, -0.0, 10.432], [-10.851, 2.683, 10.433], [-6.193, -0.001, 10.44], [-7.75, 2.691, 10.441], [-9.297, 5.371, 10.437], [-3.098, -0.003, 10.447], [-4.652, 2.687, 10.447], [-6.199, 5.372, 10.444], [0.0, -0.0, 10.437], [-1.551, 2.68, 10.442], [-3.104, 5.368, 10.438], [-9.306, 1.795, 12.087], [-10.845, 4.472, 12.093], [-6.2, 1.806, 12.103], [-7.745, 4.488, 12.128], [-7.744, -0.899, 12.1], [-3.095, 1.788, 12.113], [-4.665, 4.483, 12.13], [-4.637, -0.901, 12.165], [-10.844, -0.9, 12.107], [-1.554, 4.465, 12.084], [-3.102, 7.156, 12.119], [-7.747, 0.902, 12.078], [-9.301, 3.588, 12.108], [-4.637, 0.89, 12.115], [-6.205, 3.596, 12.131], [-7.738, 6.263, 12.13], [-1.542, 0.89, 12.111], [-3.102, 3.571, 12.11], [-4.662, 6.263, 12.163], [-9.293, -1.784, 12.092], [-10.846, 0.889, 12.09], [-1.553, 6.261, 12.096], [-9.274, 0.025, 13.628], [-10.879, 2.664, 13.626], [-6.218, 0.041, 13.6], [-7.787, 2.667, 13.643], [-9.322, 5.376, 13.654], [-3.046, 0.055, 13.708], [-4.649, 2.673, 13.649], [-6.238, 5.339, 13.793], [-1.51, 8.035, 13.633], [-1.523, 2.688, 13.655], [-3.081, 5.344, 13.618], [-6.582, 3.135, 15.961], [-7.803, 6.892, 15.946], [-9.534, 2.399, 15.928], [-10.448, 6.496, 15.928], [-12.418, 1.844, 15.905], [-13.252, 6.132, 15.992], [-14.963, 1.448, 15.91], [-15.923, 5.004, 16.252], [-5.976, 5.467, 16.386], [-5.222, 1.194, 15.85], [-8.527, 4.574, 15.999], [-7.753, 0.778, 15.866], [-11.321, 4.19, 15.894], [-10.632, 0.244, 15.88], [-13.899, 3.826, 15.924], [-13.709, -0.594, 15.885], [-7.39, 5.071, 18.236], [-6.506, 1.12, 18.081], [-10.016, 4.452, 18.088], [-9.237, 0.44, 18.021], [-12.69, 3.796, 18.113], [-11.97, -0.196, 18.009], [-15.324, 3.203, 18.19], [-14.717, -0.953, 18.123], [-5.491, 3.528, 18.148], [-6.433, 7.396, 18.204], [-8.245, 2.761, 18.043], [-9.081, 6.815, 18.136], [-10.979, 2.116, 18.057], [-11.762, 6.15, 18.114], [-13.709, 1.42, 18.13], [-14.406, 5.525, 18.165], [-6.91, 3.108, 20.241], [-7.685, 7.134, 20.241], [-9.622, 2.436, 20.241], [-10.397, 6.463, 20.241], [-12.335, 1.765, 20.241], [-13.11, 5.792, 20.241], [-15.047, 1.094, 20.241], [-15.822, 5.121, 20.241], [-5.942, 5.456, 20.241], [-5.166, 1.43, 20.241], [-8.654, 4.785, 20.241], [-7.879, 0.759, 20.241], [-11.366, 4.114, 20.241], [-10.591, 0.088, 20.241], [-14.078, 3.443, 20.241], [-13.303, -0.584, 20.241], [-7.298, 5.121, 22.296], [-6.523, 1.094, 22.296], [-10.01, 4.45, 22.296], [-9.235, 0.423, 22.296], [-12.722, 3.779, 22.296], [-11.947, -0.248, 22.296], [-15.434, 3.108, 22.296], [-14.66, -0.919, 22.296], [-5.554, 3.443, 22.296], [-6.329, 7.47, 22.296], [-8.266, 2.772, 22.296], [-9.041, 6.799, 22.296], [-10.978, 2.101, 22.296], [-11.753, 6.128, 22.296], [-13.691, 1.43, 22.296], [-14.466, 5.456, 22.296]]}, "work_of_adhesion_is_capped": "The calculated work to part is larger than the metal's own work of cohesion, so the work of adhesion is the latter. The work to part is the interface's, and a margin of under about 0.1 J/m² doesn't settle which would break first.", "run_times": ["search of a film's placings with PET-MAD (163 atoms): 114 s on 16 vCPUs (AMD EPYC).", "r²SCAN+rVV10 relaxation of a slab, 5 runs (64 to 163 atoms): 36 to 484 s each on 16 vCPUs (AMD EPYC, Intel Xeon)."]}